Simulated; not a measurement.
{"material": "amorphous ZrO₂ on Ge₇Sn", "family": "amorphous insulators on silicon, germanium and other cubic channels", "design": {"channel": "Ge7Sn", "host": "Zr", "guest": null, "share": 0.1, "nitrogen": 0}, "what": "one periodic stack of amorphous ZrO₂ and Ge₇Sn(001), with two interfaces", "formula": "Sn12Zr43Ge76O102", "method": "A stack is periodic, with two abrupt interfaces on Ge₇Sn(001), and has no native oxide, interlayer, hydrogen or fixed charge. The insulator has just enough extra anions to take the electrons of the faces' cut bonds. The channel is an unstrained, ordered cell of eight atoms, and not a random alloy. The insulator was melted and quenched between the faces by the learned potential PET-MAD, with every mass set to 25 u, under restraints that keep the channel whole, its back bonds free of anions, the anions apart and the film unpolarised. Then r²SCAN relaxed it for up to about eight steps at one k-point, with the channel's inner planes held, and lined up the two sides by the potentials at their atoms. The insulator's edges are medians over 6 cells of the glass alone, which PET-MAD quenched and r²SCAN relaxed. They are from PBE0 with 1/ε∞ of exact exchange, in one snapshot of PET-MAD's zero-point and 300 K vibrations. The channel's edges are HSE06's at r²SCAN's lattice, with the valence edge raised as spin–orbit coupling raises r²SCAN's. The code is our DFT code, but for the channel's lattice and spin–orbit shift and the glass's ε∞, which are VASP's.", "check_against_measurements": {"summary": "This method failed its check, against internal photoemission from one group on 12 channels and photoemission from seven groups on silicon. Between channels, a change in the insulator's conduction edge over the channel's valence edge was 0.68 eV off (root mean square), where 0.5 was allowed and predicting no change gives 0.70. A change of insulator was 0.69 eV off for electrons, against 0.64, and 0.87 for holes, against 0.92. Without silica, both were about twice as far off as predicting no change. Against internal photoemission, the conduction edges of insulators other than silica lay 0.5 eV too low on silicon, on average, and 0.5 eV too high on germanium. Barriers for holes were 0.7 eV too high on average, and Al₂O₃'s and HfO₂'s on silicon 0.9 to 2.3 eV too high. Nine of the alloy channels weren't compared, SiGe among them. The channel's gap, which the barrier for electrons subtracts, is unchecked, as are the density, the permittivity and the bonds.", "properties": {}}, "caveats": ["The potential feels no long-range field, and it sets where the ions near the interface end up, and so the interface's dipole. Melting eight pairs again in r²SCAN moved their mean barriers by up to 0.7 eV, and the standard errors leave that out.", "A stack has a gap if r²SCAN gives it over 0.3 eV at its one k-point. The others are averaged in, and the mean is unsound if they are the majority.", "By our own rule, a cell is partly crystallised if its cations' strongest Bragg peak is over half a perfect crystal's. Glassy ones have 0.15 to 0.4 of it, and some lie between.", "The hybrid's gaps of these glasses can miss those of real films by about 2 eV either way. Silica's is 9.9 eV against a measured 8.9 (Afanas'ev and Stesmans, 2000)."], "caution": "Some of these results are doubtful; see the notes after them.", "this_stack": {"electron_barrier_ev": 2.339, "hole_barrier_ev": 3.09, "r2scan_gap_at_one_k_point_ev": 0.239}, "mean_of_all_stacks": {"electron_barrier_ev": 2.315, "hole_barrier_ev": 3.113, "percent_with_a_gap": 90.0}, "partly_crystallised": false, "strongest_bragg_peak_of_the_cations": 0.241, "mean_atom_of_the_channel_faces": {"bonds_to_insulator_anions": 2.125, "bonds_to_insulator_cations": 0.062, "bonds_along_the_face": 0.0, "share_with_under_four_bonds": 0.062}, "largest_force_left_ev_angstrom": 0.115, "quench_ps": 13.8, "structure_from_learned_potential": {"lattice_angstrom": [[11.592, 0.0, 0.0], [0.0, 11.592, 0.0], [0.0, 0.0, 31.134]], "sites_fractional": [["Ge", 0.0528, 0.013, 0.4818], ["Ge", 0.2383, 0.2817, 0.4909], ["Ge", 0.0356, 0.4659, 0.466], ["Ge", 0.2926, 0.8105, 0.4749], ["Ge", 0.5013, 0.002, 0.455], ["Ge", 0.6934, 0.2123, 0.4735], ["Ge", 0.5269, 0.5181, 0.4745], ["Ge", 0.7288, 0.7362, 0.4681], ["Ge", 0.1542, 0.3535, 0.4157], ["Sn", 0.3566, 0.1574, 0.4254], ["Ge", 0.1401, 0.8869, 0.4207], ["Sn", 0.3701, 0.6311, 0.4282], ["Ge", 0.6209, 0.3717, 0.4223], ["Sn", 0.879, 0.1196, 0.4293], ["Ge", 0.6285, 0.8692, 0.4153], ["Sn", 0.8845, 0.6103, 0.4266], ["Ge", 0.0015, 0.2499, 0.3745], ["Ge", 0.2539, 0.0085, 0.3727], ["Ge", 0.0066, 0.7539, 0.3768], ["Ge", 0.2516, 0.5021, 0.3733], ["Ge", 0.5014, 0.2558, 0.3728], ["Ge", 0.7527, 0.999, 0.3732], ["Ge", 0.499, 0.7477, 0.3729], ["Ge", 0.7478, 0.4952, 0.3745], ["Ge", 0.125, 0.125, 0.3273], ["Ge", 0.375, 0.375, 0.3273], ["Ge", 0.125, 0.625, 0.3273], ["Ge", 0.375, 0.875, 0.3273], ["Ge", 0.625, 0.125, 0.3273], ["Ge", 0.875, 0.375, 0.3273], ["Ge", 0.625, 0.625, 0.3273], ["Ge", 0.875, 0.875, 0.3273], ["Ge", 0.0041, 0.9959, 0.2823], ["Ge", 0.2459, 0.2541, 0.2823], ["Ge", 0.0041, 0.4959, 0.2823], ["Ge", 0.2459, 0.7541, 0.2823], ["Ge", 0.5041, 0.9959, 0.2823], ["Ge", 0.7459, 0.2541, 0.2823], ["Ge", 0.5041, 0.4959, 0.2823], ["Ge", 0.7459, 0.7541, 0.2823], ["Ge", 0.125, 0.375, 0.2342], ["Sn", 0.375, 0.125, 0.2342], ["Ge", 0.125, 0.875, 0.2342], ["Sn", 0.375, 0.625, 0.2342], ["Ge", 0.625, 0.375, 0.2342], ["Sn", 0.875, 0.125, 0.2342], ["Ge", 0.625, 0.875, 0.2342], ["Sn", 0.875, 0.625, 0.2342], ["Ge", 0.0041, 0.2541, 0.1862], ["Ge", 0.2459, 0.9959, 0.1862], ["Ge", 0.0041, 0.7541, 0.1862], ["Ge", 0.2459, 0.4959, 0.1862], ["Ge", 0.5041, 0.2541, 0.1862], ["Ge", 0.7459, 0.9959, 0.1862], ["Ge", 0.5041, 0.7541, 0.1862], ["Ge", 0.7459, 0.4959, 0.1862], ["Ge", 0.125, 0.125, 0.1412], ["Ge", 0.375, 0.375, 0.1412], ["Ge", 0.125, 0.625, 0.1412], ["Ge", 0.375, 0.875, 0.1412], ["Ge", 0.625, 0.125, 0.1412], ["Ge", 0.875, 0.375, 0.1412], ["Ge", 0.625, 0.625, 0.1412], ["Ge", 0.875, 0.875, 0.1412], ["Ge", 0.0093, 0.9961, 0.0938], ["Ge", 0.2463, 0.2549, 0.0969], ["Ge", 0.0097, 0.4944, 0.0929], ["Ge", 0.2534, 0.7427, 0.0939], ["Ge", 0.5134, 0.9937, 0.098], ["Ge", 0.7533, 0.2486, 0.0948], ["Ge", 0.5065, 0.4955, 0.0938], ["Ge", 0.7584, 0.7436, 0.0936], ["Ge", 0.1148, 0.3493, 0.0453], ["Sn", 0.3883, 0.1296, 0.0524], ["Ge", 0.1339, 0.8668, 0.0476], ["Sn", 0.3893, 0.6251, 0.0395], ["Ge", 0.6153, 0.3542, 0.0484], ["Sn", 0.9171, 0.1589, 0.0437], ["Ge", 0.6494, 0.8884, 0.0522], ["Sn", 0.886, 0.6184, 0.0378], ["Ge", 0.9687, 0.2833, 0.9557], ["Ge", 0.293, 0.9648, 0.0071], ["Ge", 0.9883, 0.7938, 0.9909], ["Ge", 0.2731, 0.4567, 0.9953], ["Ge", 0.4794, 0.2409, 0.9836], ["Ge", 0.7805, 0.0015, 0.0009], ["Ge", 0.5235, 0.7935, 0.9996], ["Ge", 0.7454, 0.4599, 0.997], ["O", 0.075, 0.587, 0.4979], ["Zr", 0.9855, 0.5457, 0.552], ["Zr", 0.1743, 0.2392, 0.8043], ["O", 0.6161, 0.205, 0.8001], ["Zr", 0.362, 0.1704, 0.6094], ["O", 0.8394, 0.8353, 0.6108], ["O", 0.5922, 0.2934, 0.9455], ["O", 0.6589, 0.5426, 0.7731], ["O", 0.8093, 0.3482, 0.9578], ["O", 0.483, 0.4777, 0.8048], ["O", 0.8025, 0.6548, 0.892], ["O", 0.6331, 0.4921, 0.8748], ["O", 0.6486, 0.71, 0.8369], ["O", 0.0311, 0.3397, 0.7723], ["Zr", 0.9032, 0.3041, 0.8145], ["O", 0.178, 0.1981, 0.737], ["O", 0.271, 0.7955, 0.8995], ["O", 0.2842, 0.1711, 0.8496], ["Zr", 0.6177, 0.671, 0.9017], ["O", 0.166, 0.8271, 0.6232], ["O", 0.8931, 0.2656, 0.5868], ["O", 0.939, 0.9168, 0.8701], ["Zr", 0.6999, 0.1916, 0.5827], ["O", 0.6232, 0.1109, 0.8758], ["O", 0.6878, 0.6243, 0.5987], ["O", 0.2888, 0.4109, 0.7252], ["O", 0.9882, 0.4171, 0.9211], ["O", 0.2418, 0.9462, 0.7322], ["Zr", 0.7249, 0.2016, 0.9155], ["O", 0.3948, 0.8279, 0.7804], ["Zr", 0.1305, 0.6445, 0.6334], ["O", 0.7868, 0.664, 0.6959], ["O", 0.6686, 0.0283, 0.7438], ["O", 0.1764, 0.4198, 0.8244], ["O", 0.1478, 0.5206, 0.6796], ["O", 0.4305, 0.1392, 0.9443], ["O", 0.048, 0.7739, 0.9401], ["Zr", 0.3646, 0.2237, 0.7253], ["Zr", 0.3693, 0.8536, 0.8458], ["Zr", 0.793, 0.075, 0.7022], ["O", 0.6184, 0.7979, 0.9532], ["Zr", 0.2762, 0.9353, 0.6664], ["O", 0.0316, 0.286, 0.6583], ["Zr", 0.0969, 0.8221, 0.8805], ["O", 0.921, 0.47, 0.8423], ["O", 0.2521, 0.7337, 0.6913], ["Zr", 0.8918, 0.7788, 0.7365], ["O", 0.1862, 0.0334, 0.512], ["O", 0.2963, 0.4105, 0.516], ["O", 0.9318, 0.4348, 0.7043], ["O", 0.0057, 0.891, 0.5125], ["O", 0.7123, 0.9184, 0.8698], ["Zr", 0.456, 0.1502, 0.8273], ["Zr", 0.8621, 0.9121, 0.5525], ["Zr", 0.8287, 0.6655, 0.6319], ["O", 0.14, 0.0022, 0.8877], ["O", 0.1729, 0.6084, 0.7744], ["O", 0.015, 0.9776, 0.5876], ["O", 0.7023, 0.2778, 0.5247], ["O", 0.8651, 0.9212, 0.6911], ["O", 0.7667, 0.3246, 0.8674], ["Zr", 0.5613, 0.3846, 0.656], ["Zr", 0.701, 0.0378, 0.8125], ["O", 0.2134, 0.0298, 0.9668], ["O", 0.0479, 0.8485, 0.7494], ["O", 0.3987, 0.3743, 0.9708], ["Zr", 0.3079, 0.6255, 0.8974], ["Zr", 0.0435, 0.5777, 0.8156], ["O", 0.3329, 0.4461, 0.8815], ["O", 0.6756, 0.3704, 0.6029], ["O", 0.4085, 0.0106, 0.8787], ["O", 0.8757, 0.8957, 0.9792], ["Zr", 0.5077, 0.9311, 0.7436], ["O", 0.1437, 0.5964, 0.8727], ["O", 0.8119, 0.8696, 0.7872], ["O", 0.595, 0.0953, 0.4863], ["O", 0.9813, 0.1284, 0.5133], ["O", 0.2018, 0.8329, 0.822], ["O", 0.767, 0.1838, 0.6521], ["O", 0.9023, 0.1666, 0.9176], ["Zr", 0.5711, 0.9592, 0.9095], ["Zr", 0.4895, 0.4152, 0.9077], ["O", 0.7792, 0.3644, 0.7769], ["O", 0.2991, 0.5854, 0.6205], ["O", 0.9865, 0.7268, 0.8393], ["Zr", 0.9961, 0.8899, 0.6435], ["O", 0.6349, 0.6259, 0.49], ["O", 0.3873, 0.6643, 0.8395], ["O", 0.7692, 0.8126, 0.5139], ["Zr", 0.7901, 0.5116, 0.7329], ["O", 0.5362, 0.9796, 0.8138], ["O", 0.0812, 0.0831, 0.804], ["O", 0.7213, 0.4173, 0.6836], ["O", 0.5057, 0.8112, 0.8865], ["O", 0.2412, 0.788, 0.5276], ["Zr", 0.8183, 0.7916, 0.8459], ["O", 0.016, 0.3774, 0.516], ["O", 0.5322, 0.1617, 0.5982], ["O", 0.4162, 0.9015, 0.4862], ["O", 0.9115, 0.6235, 0.767], ["O", 0.7652, 0.0463, 0.5618], ["Zr", 0.2738, 0.1098, 0.9142], ["O", 0.89, 0.5035, 0.6162], ["Zr", 0.0373, 0.2394, 0.5554], ["O", 0.417, 0.095, 0.7626], ["O", 0.491, 0.5272, 0.6739], ["O", 0.7005, 0.5391, 0.951], ["Zr", 0.8206, 0.4791, 0.8995], ["O", 0.2141, 0.2592, 0.5813], ["Zr", 0.0817, 0.0299, 0.7403], ["O", 0.2908, 0.0065, 0.5992], ["Zr", 0.232, 0.776, 0.7579], ["O", 0.9252, 0.1227, 0.7338], ["Zr", 0.3196, 0.4791, 0.7892], ["O", 0.9915, 0.7269, 0.671], ["O", 0.5075, 0.3028, 0.8595], ["Zr", 0.6279, 0.3821, 0.816], ["O", 0.0503, 0.2585, 0.8556], ["O", 0.9982, 0.6882, 0.5884], ["Zr", 0.9955, 0.0795, 0.8655], ["Zr", 0.6816, 0.4989, 0.5563], ["O", 0.5113, 0.2741, 0.6995], ["O", 0.4394, 0.9199, 0.6849], ["Zr", 0.0918, 0.3676, 0.7079], ["O", 0.2169, 0.517, 0.9473], ["Zr", 0.1545, 0.4028, 0.8924], ["O", 0.691, 0.0504, 0.9552], ["O", 0.4697, 0.5903, 0.9244], ["O", 0.3815, 0.6187, 0.75], ["O", 0.3989, 0.3514, 0.6184], ["O", 0.3239, 0.1288, 0.6694], ["O", 0.1962, 0.2637, 0.9259], ["Zr", 0.5362, 0.663, 0.7878], ["O", 0.1198, 0.4888, 0.5898], ["O", 0.8289, 0.5248, 0.5277], ["Zr", 0.8677, 0.3494, 0.6474], ["O", 0.5238, 0.4713, 0.5286], ["O", 0.8498, 0.132, 0.8278], ["O", 0.0976, 0.0038, 0.6744], ["O", 0.4176, 0.897, 0.9796], ["Zr", 0.3305, 0.5663, 0.6893], ["Zr", 0.1728, 0.9189, 0.5606], ["O", 0.5949, 0.7831, 0.7481], ["O", 0.3493, 0.2933, 0.7886], ["Zr", 0.2833, 0.435, 0.5802]]}, "structure_after_r2scan": {"lattice_angstrom": [[11.592, 0.0, 0.0], [0.0, 11.592, 0.0], [0.0, 0.0, 31.134]], "sites_fractional": [["Ge", 0.0333, 0.0068, 0.4849], ["Ge", 0.2267, 0.268, 0.4909], ["Ge", 0.018, 0.4702, 0.466], ["Ge", 0.2836, 0.811, 0.476], ["Ge", 0.4961, 0.9959, 0.455], ["Ge", 0.6816, 0.2116, 0.4766], ["Ge", 0.5197, 0.5171, 0.469], ["Ge", 0.7175, 0.7365, 0.4636], ["Ge", 0.1437, 0.3554, 0.4194], ["Sn", 0.3565, 0.154, 0.4268], ["Ge", 0.1318, 0.8874, 0.4209], ["Sn", 0.3605, 0.6324, 0.4261], ["Ge", 0.617, 0.3696, 0.4205], ["Sn", 0.8708, 0.1223, 0.4294], ["Ge", 0.6238, 0.8713, 0.4132], ["Sn", 0.8757, 0.6123, 0.4244], ["Ge", 0.9999, 0.2502, 0.375], ["Ge", 0.2513, 0.007, 0.3736], ["Ge", 0.0049, 0.7523, 0.376], ["Ge", 0.2442, 0.4966, 0.3734], ["Ge", 0.4982, 0.2509, 0.3725], ["Ge", 0.751, 0.999, 0.3726], ["Ge", 0.4962, 0.7469, 0.372], ["Ge", 0.745, 0.4923, 0.3735], ["Ge", 0.125, 0.125, 0.3273], ["Ge", 0.375, 0.375, 0.3273], ["Ge", 0.125, 0.625, 0.3273], ["Ge", 0.375, 0.875, 0.3273], ["Ge", 0.625, 0.125, 0.3273], ["Ge", 0.875, 0.375, 0.3273], ["Ge", 0.625, 0.625, 0.3273], ["Ge", 0.875, 0.875, 0.3273], ["Ge", 0.0041, 0.9959, 0.2823], ["Ge", 0.2459, 0.2541, 0.2823], ["Ge", 0.0041, 0.4959, 0.2823], ["Ge", 0.2459, 0.7541, 0.2823], ["Ge", 0.5041, 0.9959, 0.2823], ["Ge", 0.7459, 0.2541, 0.2823], ["Ge", 0.5041, 0.4959, 0.2823], ["Ge", 0.7459, 0.7541, 0.2823], ["Ge", 0.125, 0.375, 0.2342], ["Sn", 0.375, 0.125, 0.2342], ["Ge", 0.125, 0.875, 0.2342], ["Sn", 0.375, 0.625, 0.2342], ["Ge", 0.625, 0.375, 0.2342], ["Sn", 0.875, 0.125, 0.2342], ["Ge", 0.625, 0.875, 0.2342], ["Sn", 0.875, 0.625, 0.2342], ["Ge", 0.0041, 0.2541, 0.1862], ["Ge", 0.2459, 0.9959, 0.1862], ["Ge", 0.0041, 0.7541, 0.1862], ["Ge", 0.2459, 0.4959, 0.1862], ["Ge", 0.5041, 0.2541, 0.1862], ["Ge", 0.7459, 0.9959, 0.1862], ["Ge", 0.5041, 0.7541, 0.1862], ["Ge", 0.7459, 0.4959, 0.1862], ["Ge", 0.125, 0.125, 0.1412], ["Ge", 0.375, 0.375, 0.1412], ["Ge", 0.125, 0.625, 0.1412], ["Ge", 0.375, 0.875, 0.1412], ["Ge", 0.625, 0.125, 0.1412], ["Ge", 0.875, 0.375, 0.1412], ["Ge", 0.625, 0.625, 0.1412], ["Ge", 0.875, 0.875, 0.1412], ["Ge", 0.0094, 0.9971, 0.093], ["Ge", 0.2447, 0.2564, 0.0982], ["Ge", 0.0041, 0.4972, 0.0933], ["Ge", 0.2489, 0.7415, 0.0948], ["Ge", 0.5109, 0.9947, 0.0986], ["Ge", 0.7484, 0.257, 0.0944], ["Ge", 0.5034, 0.496, 0.095], ["Ge", 0.7533, 0.7433, 0.0942], ["Ge", 0.1003, 0.3416, 0.0503], ["Sn", 0.3722, 0.1177, 0.0532], ["Ge", 0.1185, 0.8544, 0.0484], ["Sn", 0.3727, 0.6121, 0.0397], ["Ge", 0.592, 0.3435, 0.0505], ["Sn", 0.9127, 0.1656, 0.0431], ["Ge", 0.636, 0.881, 0.0526], ["Sn", 0.8659, 0.6074, 0.0372], ["Ge", 0.9168, 0.2699, 0.9583], ["Ge", 0.2719, 0.9552, 0.0089], ["Ge", 0.9631, 0.7851, 0.9937], ["Ge", 0.2404, 0.4459, 0.998], ["Ge", 0.4383, 0.2225, 0.9834], ["Ge", 0.7613, 0.0001, 0.0026], ["Ge", 0.5017, 0.7861, 0.0024], ["Ge", 0.7102, 0.4539, 0.9997], ["O", 0.0486, 0.5838, 0.5028], ["Zr", 0.948, 0.5333, 0.5517], ["Zr", 0.1288, 0.2243, 0.8064], ["O", 0.5724, 0.1891, 0.8032], ["Zr", 0.3216, 0.1506, 0.611], ["O", 0.8003, 0.8185, 0.6106], ["O", 0.551, 0.2796, 0.9476], ["O", 0.6202, 0.5283, 0.7772], ["O", 0.7654, 0.3362, 0.9592], ["O", 0.4404, 0.4616, 0.8058], ["O", 0.7571, 0.6395, 0.8926], ["O", 0.5901, 0.4773, 0.8771], ["O", 0.6003, 0.6986, 0.8395], ["O", 0.9859, 0.3226, 0.7749], ["Zr", 0.8581, 0.2894, 0.8175], ["O", 0.1337, 0.1817, 0.7392], ["O", 0.2302, 0.7813, 0.9016], ["O", 0.238, 0.1599, 0.8522], ["Zr", 0.5732, 0.6594, 0.9044], ["O", 0.1281, 0.805, 0.6241], ["O", 0.8594, 0.261, 0.5881], ["O", 0.8968, 0.9017, 0.8718], ["Zr", 0.6592, 0.1711, 0.586], ["O", 0.5768, 0.0965, 0.8789], ["O", 0.6456, 0.5976, 0.6001], ["O", 0.2436, 0.3954, 0.7277], ["O", 0.9477, 0.3989, 0.925], ["O", 0.2014, 0.9315, 0.7352], ["Zr", 0.6811, 0.186, 0.9179], ["O", 0.3526, 0.8128, 0.7827], ["Zr", 0.0855, 0.6244, 0.6346], ["O", 0.7454, 0.6475, 0.6975], ["O", 0.6286, 0.0109, 0.7465], ["O", 0.1308, 0.4045, 0.8273], ["O", 0.1029, 0.5061, 0.6823], ["O", 0.3928, 0.1225, 0.9431], ["O", 0.0165, 0.7582, 0.9421], ["Zr", 0.3202, 0.2093, 0.7272], ["Zr", 0.3295, 0.8384, 0.8481], ["Zr", 0.7519, 0.0551, 0.7038], ["O", 0.5888, 0.784, 0.9542], ["Zr", 0.2352, 0.913, 0.6688], ["O", 0.9902, 0.2711, 0.6609], ["Zr", 0.0543, 0.8064, 0.8823], ["O", 0.8777, 0.4548, 0.8456], ["O", 0.2127, 0.7222, 0.6943], ["Zr", 0.8515, 0.7597, 0.7378], ["O", 0.1664, 0.0185, 0.5149], ["O", 0.2722, 0.3968, 0.521], ["O", 0.8878, 0.4184, 0.7062], ["O", 0.9843, 0.8813, 0.5137], ["O", 0.6686, 0.9066, 0.8714], ["Zr", 0.4098, 0.1362, 0.8293], ["Zr", 0.8339, 0.9012, 0.5534], ["Zr", 0.7813, 0.6496, 0.6326], ["O", 0.0959, 0.9879, 0.8909], ["O", 0.1295, 0.5931, 0.7774], ["O", 0.9811, 0.9552, 0.5899], ["O", 0.6744, 0.272, 0.5291], ["O", 0.8242, 0.9019, 0.6922], ["O", 0.7225, 0.3095, 0.8694], ["Zr", 0.5174, 0.3727, 0.6593], ["Zr", 0.6545, 0.0253, 0.816], ["O", 0.1831, 0.013, 0.9696], ["O", 0.0077, 0.8307, 0.7513], ["O", 0.3569, 0.3565, 0.9717], ["Zr", 0.2634, 0.6118, 0.9004], ["Zr", 0.9994, 0.5624, 0.8183], ["O", 0.2902, 0.4323, 0.8831], ["O", 0.6356, 0.3462, 0.6074], ["O", 0.3621, 0.9968, 0.8793], ["O", 0.8575, 0.8932, 0.9816], ["Zr", 0.4668, 0.9152, 0.7461], ["O", 0.1016, 0.5827, 0.8752], ["O", 0.7713, 0.8456, 0.7883], ["O", 0.5911, 0.0891, 0.4863], ["O", 0.9598, 0.1155, 0.5188], ["O", 0.1603, 0.819, 0.8246], ["O", 0.7292, 0.1641, 0.6529], ["O", 0.8614, 0.1552, 0.9207], ["Zr", 0.5245, 0.9488, 0.9148], ["Zr", 0.4457, 0.4005, 0.9099], ["O", 0.7356, 0.3471, 0.779], ["O", 0.2546, 0.5671, 0.6237], ["O", 0.942, 0.7104, 0.8421], ["Zr", 0.9571, 0.8691, 0.6448], ["O", 0.6089, 0.638, 0.4794], ["O", 0.3466, 0.6495, 0.8426], ["O", 0.7479, 0.8082, 0.5115], ["Zr", 0.7474, 0.495, 0.7351], ["O", 0.4913, 0.9652, 0.8156], ["O", 0.0384, 0.0664, 0.8064], ["O", 0.6781, 0.4023, 0.6859], ["O", 0.4622, 0.8013, 0.891], ["O", 0.228, 0.7811, 0.5273], ["Zr", 0.7732, 0.7788, 0.8481], ["O", 0.9846, 0.3701, 0.513], ["O", 0.4921, 0.1379, 0.5983], ["O", 0.4094, 0.8959, 0.4862], ["O", 0.8716, 0.6046, 0.7686], ["O", 0.7368, 0.0349, 0.5635], ["Zr", 0.2304, 0.0939, 0.916], ["O", 0.8466, 0.4891, 0.6175], ["Zr", 0.0037, 0.2405, 0.5564], ["O", 0.3739, 0.0823, 0.7649], ["O", 0.4452, 0.5143, 0.6769], ["O", 0.66, 0.5286, 0.9534], ["Zr", 0.7736, 0.4651, 0.9016], ["O", 0.176, 0.2445, 0.5833], ["Zr", 0.0422, 0.0132, 0.7423], ["O", 0.2517, 0.9865, 0.6029], ["Zr", 0.1885, 0.7618, 0.7611], ["O", 0.8845, 0.1029, 0.7348], ["Zr", 0.2755, 0.4636, 0.7924], ["O", 0.9501, 0.7073, 0.6722], ["O", 0.4628, 0.289, 0.8615], ["Zr", 0.5848, 0.3676, 0.8183], ["O", 0.0054, 0.2426, 0.8577], ["O", 0.9583, 0.6732, 0.5893], ["Zr", 0.9525, 0.0641, 0.8678], ["Zr", 0.6547, 0.4665, 0.5583], ["O", 0.4678, 0.2644, 0.7033], ["O", 0.3985, 0.9056, 0.6877], ["Zr", 0.0475, 0.3523, 0.7106], ["O", 0.1781, 0.5014, 0.95], ["Zr", 0.1125, 0.3853, 0.8956], ["O", 0.6575, 0.0382, 0.957], ["O", 0.4271, 0.5753, 0.927], ["O", 0.3367, 0.603, 0.7535], ["O", 0.3632, 0.333, 0.6199], ["O", 0.2845, 0.1159, 0.6712], ["O", 0.1507, 0.2466, 0.9292], ["Zr", 0.4931, 0.6465, 0.7901], ["O", 0.0755, 0.4675, 0.591], ["O", 0.7923, 0.5126, 0.5269], ["Zr", 0.8262, 0.3346, 0.649], ["O", 0.5133, 0.4672, 0.5224], ["O", 0.8062, 0.117, 0.8307], ["O", 0.0587, 0.9815, 0.6765], ["O", 0.4018, 0.8946, 0.9803], ["Zr", 0.2847, 0.5525, 0.6926], ["Zr", 0.1403, 0.8989, 0.5611], ["O", 0.5504, 0.7657, 0.7497], ["O", 0.3028, 0.2786, 0.7911], ["Zr", 0.244, 0.4177, 0.5834]]}, "definitions": "The barrier for holes is the channel's valence edge less the insulator's, and that for electrons is the insulator's conduction edge less the channel's. By our own rule, the glass's valence edge passes over one filled level for every 20 anions, which in oxides usually puts it 0.2 to 0.7 eV under the highest, and with nitrogen can put it further. Its conduction edge passes over up to as many empty levels that are spread over fewer than ten atoms.", "notes_on_the_results": {"caveats": ["The channel has next to no gap in this calculation, and any that the real one has would lower the barrier for electrons."]}, "run_times": ["r²SCAN and HSE06 on the channel's crystal in our DFT code (8 atoms): 55 s on 16 vCPUs (Intel Xeon).", "melt, quench and vibrations of the glass with PET-MAD, 6 runs (99 atoms): 888 to 1,535 s each on 4 vCPUs (AMD EPYC, Intel Xeon).", "r²SCAN relaxation of the glass in our DFT code, 6 runs (99 atoms): 70 to 394 s each on 16 vCPUs (AMD EPYC, Intel Xeon).", "levels of the glass in our DFT code, once with HSE06 and twice with dielectric-dependent PBE0, 6 runs (99 atoms): 195 to 486 s each on 16 vCPUs (AMD EPYC, Intel Xeon).", "melt and quench of the insulator on the channel with PET-MAD, 10 runs (233 atoms): 625 to 1,670 s each on 16 vCPUs (AMD EPYC, Intel Xeon).", "r²SCAN relaxation of the stack in our DFT code, 10 runs (233 atoms): 203 to 635 s each on 16 vCPUs (AMD EPYC, Intel Xeon)."]}